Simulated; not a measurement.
{"formula": "VMnRu", "space_group": "I4mm", "property": "electric field gradients and quadrupole couplings", "method": {"name": "r²SCAN", "program": "dft", "known_error": "In our tests on 74 crystals, none a known magnet or with a U, 83 quadrupole couplings lay typically 10% from the measured ones, but small ones can be far off, and in four salts with nearly degenerate d orbitals Fe's Mössbauer splittings were mostly 1.6 to 3 times too large."}, "notes": ["The gradients are for atoms at rest. Vzz is the tensor's principal value of largest size. A coupling is the size of eQVzz/h, for the isotope's tabulated quadrupole moment Q (Stone, IAEA, INDC(NDS)-0833, 2021).", "The gradients are those of the magnetic state, whose order, uneven filling of the orbitals or slight distortion can give a site a gradient or an asymmetry that the structure's symmetry forbids. Where it makes a site's atoms differ, the largest is given. An NQR line leaves out the hyperfine field of that order, which would split it.", "The remaining notes are on the crystal's structure and ground state.", "r²SCAN can give a metal moments that are too large, or that the real one lacks, and can choose the wrong order.", "r²SCAN's large moments on Mn made several metals' volumes over 5% too large in our tests."], "caution": "Some of these results are doubtful; see the notes after them.", "values": {"sites": {"V": {"Vzz_1e21_V_per_m2": 1.52, "asymmetry": 0.0, "Vzz_axis": "along c", "isotope": "51V", "quadrupole_coupling_size_MHz": 1.91, "highest_NQR_line_MHz": 0.408}, "Mn": {"Vzz_1e21_V_per_m2": -1.44, "asymmetry": 0.0, "isotope": "55Mn", "quadrupole_coupling_size_MHz": 11.5, "highest_NQR_line_MHz": 3.46}, "Ru": {"Vzz_1e21_V_per_m2": -1.96, "asymmetry": 0.0, "isotope": "101Ru", "quadrupole_coupling_size_MHz": 21.8, "highest_NQR_line_MHz": 6.53}}}, "structure": {"cell": {"a": 3.018, "c": 9.012}, "sites": [["V", "2a", 0, 0, 0], ["Mn", "2a", 0, 0, 0.3299], ["Ru", "2a", 0, 0, 0.6488]], "relaxed_in": "r²SCAN", "starting_structure": "a calculated one from the Alexandria database"}, "ground_state": {"method": "r²SCAN", "program": "dft", "energy_above_hull_meV_per_atom": 23, "magnetic_order": "antiferromagnetic"}, "notes_on_the_results": {"notes": ["By Löwdin's projections, V's d orbitals hold 3.92 electrons, and dxy + dx²−y² − (dxz + dyz)/2 − dz² is +0.02, with z along the axis of Vzz. These counts move charge from anions to cations, so they compare only between sites with like neighbours, and to about 0.03 electron. A positive imbalance makes Vzz more positive, but uneven p orbitals, which aren't counted, often outweigh it.", "At Mn and Ru, a coarser mesh of k-points may change the gradient by up to a quarter, or by 0.04 × 10²¹ V/m² where it is small."]}, "run_times": {"this_property": ["r²SCAN single point with electric field gradients, 2 runs (6 atoms, spin-polarised): 25 s (2,250 k-points) and 68 s (4,704 k-points) on 16 vCPUs (Intel Xeon).", "r²SCAN single point (6 atoms, 1,024 k-points, spin-polarised): 1.7 min on 4 vCPUs (Intel Xeon).", "Together these used 31 vCPU-minutes."]}}